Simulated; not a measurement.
{"formula": "Mg16InAl12", "space_group": "I-43m", "property": "relaxed structure and formation energy", "method": {"name": "r²SCAN", "program": "dft", "known_error": "On alloys and other crystals with few anions or none in our tests, it missed measured formation enthalpies by 0.05 eV per atom and volumes by 1.5% on average. Its competing phases and elements may have used any of our builds. Put on one zero, their energies agreed within 0.13 meV per atom in nine of ten, but about one magnetic run in fifty ended in another state."}, "notes": ["A learned potential took the relaxation's first steps, and DFT finished it. No distortion of lower symmetry was looked for, except any that an order of spins or orbitals brings, so the crystal may be unstable against one.", "The hull is built from a list of measured and predicted phases of these elements, in the same method. Most of those were relaxed by a learned potential and then loosely by DFT, which in a few left the potential's cell as it was.", "The states at the Fermi level are averaged over about 0.1 eV.", "A label such as Mg1 counts that element's sites, in the structure's order.", "The formation energy is relative to hcp Mg, tetragonal In and fcc Al.", "The relaxed crystal is itself among the listed phases, one from the Materials Project."], "caution": "Some of these results are doubtful; see the notes after them.", "values": {"formation_energy_eV_per_atom": 0.0, "energy_above_hull_meV_per_atom": 29, "cohesive_energy_eV_per_atom": 2.51, "band_gap_eV": 0.0, "states_at_fermi_level_per_eV_per_atom": 0.31, "unenhanced_sommerfeld_coefficient_mJ_per_K2_per_mol_of_atoms": 0.72, "density_g_per_cm3": 2.38, "volume_Å3_per_atom": 19.92, "magnetic_order": "none", "dimensions_of_bonding": 3, "is_polar": false, "nearest_neighbours_Å": {"Al–Al": 2.72, "Mg–Al": 2.88, "Mg–Mg": 3.04, "Mg–In": 3.11}, "neighbours": {"Mg1": "6 Mg (3 at 3.04 and 3 at 3.55 Å), 6 Al at 3.09 Å and 1 In at 3.11 Å", "Mg2": "5 Al (1 at 2.88, 2 at 2.95 and 2 at 3.15 Å) and 8 Mg (7 at 3.04 to 3.15 and 1 at 3.55 Å)", "In": "4 Mg at 3.11 Å and 12 Al at 3.21 Å", "Al": "3 Al (1 at 2.72 and 2 at 2.76 Å), 7 Mg at 2.88 to 3.15 Å and 1 In at 3.21 Å"}, "lowest_mixture_of_other_formulas": [{"formula": "Mg3Al2", "space_group": "P4_132", "share_of_atoms": 0.603, "formation_energy_eV_per_atom": -0.018, "structure_is_from": "OQMD"}, {"formula": "MgAl2", "space_group": "P6_3/mmc", "share_of_atoms": 0.259, "formation_energy_eV_per_atom": -0.012, "structure_is_from": "the Materials Project"}, {"formula": "Mg3In", "space_group": "Pm-3m", "share_of_atoms": 0.138, "formation_energy_eV_per_atom": -0.111, "structure_is_from": "the Materials Project"}], "energy_above_that_mixture_meV_per_atom": 29}, "structure": {"cell": {"a": 10.493}, "sites": [["Mg", "8c", 0.171, 0.171, 0.171], ["Mg", "24g", 0.1432, 0.1432, 0.4576], ["In", "2a", 0, 0, 0], ["Al", "24g", 0.0915, 0.0915, 0.7223]], "relaxed_in": "r²SCAN", "before_relaxation": {"source": "a calculated one from the Materials Project", "space_group": "I-43m", "cell": {"a": 10.567}, "sites": [["Mg", "8c", 0.1725, 0.1725, 0.1725], ["Mg", "24g", 0.1428, 0.1428, 0.4579], ["In", "2a", 0, 0, 0], ["Al", "24g", 0.0916, 0.0916, 0.7215]]}}, "notes_on_the_results": {"notes": ["Another structure of this formula, one from the Materials Project in space group Cm, lies 16 meV per atom below the crystal. That structure has a formation energy of −0.017 eV per atom and 19.7 Å³ per atom, and is listed with 29 atoms in its primitive cell. On its own mesh of k-points, that structure's gap is zero in r²SCAN.", "No moments survive from a start with parallel spins."]}, "run_times": {"relaxation_and_ground_state": ["The learned potential PET-MAD, first guess at the structure, which DFT may not use (29 atoms): 14 s on 4 vCPUs (AMD EPYC).", "r²SCAN single point, 2 runs (29 atoms): 37 s (4×4×4 k-mesh, light settings) and 53 s (3×3×3 k-mesh, spin-polarised) on 4 vCPUs (Intel Xeon).", "r²SCAN single point, 2 runs (29 atoms): 16 s (4×4×4 k-mesh, spin-polarised, light settings) and 28 s (6×6×6 k-mesh) on 16 vCPUs (Intel Xeon).", "r²SCAN relaxation, 2 runs (29 atoms, 5 steps): 15 s (4×4×4 k-mesh) and 35 s (6×6×6 k-mesh) on 16 vCPUs (Intel Xeon).", "r²SCAN single point with band energies (29 atoms, 5×5×5 k-mesh, bands at 29 k-points): 28 s on 16 vCPUs (Intel Xeon).", "Together these used 39 vCPU-minutes."]}}